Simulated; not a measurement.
{"material": "amorphous Ga₃₉Sn₃₂In₂₉ oxide", "nominal_atomic_percent": {"Ga": 14.66, "In": 10.9, "O": 62.41, "Sn": 12.03}, "how_its_cells_were_made": "The learned potential PET-MAD-S 1.6 cooled 6 melts of about 102 atoms (starting temperature 3300 to 3500 K) at 72 to 77 K/ps, with its pressure corrected to DFT's, to 45% of their starting temperature, and then to 300 K in a few ps. VASP, in r²SCAN+rVV10 without spin, then relaxed each glass's atoms and volume at 0 K. Springs kept the hot anions from pairing. So fast a quench leaves more disorder than a real glass has, and the composition may really crystallise or unmix.", "cell": "Number 1 of 6. One cell's values scatter about the glass's.", "atoms_in_the_cell": {"Ga": 15, "In": 11, "O": 63, "Sn": 12}, "structure": {"method": "A learned potential's quench, last relaxed in r²SCAN+rVV10 by our DFT code.", "cubic_cell_side_angstrom": 10.736, "positions_angstrom": {"Ga": [[8.0, 7.06, 7.79], [4.06, 3.93, 1.77], [3.34, 1.13, 5.08], [6.56, 0.97, 5.65], [4.5, 2.11, 7.81], [4.71, 6.91, 2.21], [0.87, 10.25, 6.36], [2.43, 4.42, 6.57], [5.1, 3.71, 4.93], [1.78, 0.3, 2.63], [7.83, 8.73, 5.01], [10.41, 5.03, 9.17], [1.76, 9.96, 10.67], [1.35, 3.24, 3.54], [2.65, 7.95, 4.58]], "In": [[4.68, 4.79, 9.25], [6.59, 2.62, 1.97], [9.83, 3.02, 1.25], [10.48, 6.89, 6.11], [4.67, 9.98, 2.97], [7.37, 9.44, 1.48], [1.68, 5.71, 0.93], [4.56, 9.65, 6.64], [1.94, 7.47, 8.25], [10.45, 2.64, 6.71], [9.7, 7.66, 10.52]], "O": [[8.43, 1.9, 2.32], [6.01, 0.42, 1.88], [9.1, 9.94, 2.61], [8.09, 4.69, 2.2], [10.65, 4.25, 2.84], [5.84, 3.34, 8.28], [9.08, 5.55, 10.36], [8.09, 8.18, 9.16], [0.16, 10.29, 4.56], [4.06, 2.48, 6.01], [2.88, 9.04, 9.48], [1.38, 3.34, 5.44], [5.58, 9.47, 10.68], [8.04, 7.44, 1.15], [3.57, 1.4, 9.31], [5.68, 0.62, 7.26], [3.97, 6.85, 3.89], [8.95, 7.66, 3.86], [4.81, 2.58, 0.78], [3.76, 6.55, 8.63], [0.55, 3.6, 8.35], [8.72, 8.14, 6.45], [5.82, 8.36, 2.5], [9.32, 2.18, 10.06], [3.54, 7.88, 6.22], [0.15, 9.31, 9.82], [7.83, 10.62, 4.87], [5.42, 5.31, 1.67], [8.45, 10.22, 10.6], [3.45, 7.21, 0.87], [1.46, 5.92, 6.85], [6.7, 2.78, 5.44], [9.32, 5.28, 5.13], [7.12, 3.64, 0.04], [2.68, 0.01, 6.37], [6.35, 1.03, 9.79], [6.69, 5.96, 7.1], [5.61, 8.77, 8.22], [8.29, 0.56, 8.15], [0.91, 7.46, 4.32], [3.17, 10.71, 1.19], [9.54, 6.0, 7.8], [6.37, 5.23, 4.68], [0.97, 9.63, 1.7], [9.37, 2.31, 5.05], [2.79, 9.63, 3.75], [2.63, 1.68, 3.53], [3.13, 3.61, 8.13], [3.17, 4.32, 10.69], [5.97, 6.34, 9.97], [4.08, 4.98, 5.9], [0.34, 1.64, 2.62], [6.06, 8.42, 5.38], [8.55, 3.43, 7.57], [1.07, 1.02, 10.28], [10.67, 6.93, 1.84], [0.8, 6.5, 9.82], [4.99, 3.12, 3.24], [2.48, 4.45, 2.56], [0.62, 3.94, 0.13], [0.77, 8.57, 6.96], [0.18, 0.75, 7.54], [5.0, 0.23, 4.78]], "Sn": [[5.19, 6.63, 5.64], [10.59, 8.66, 3.06], [9.41, 5.76, 3.15], [1.96, 2.84, 9.69], [9.97, 0.36, 9.4], [7.55, 2.52, 9.12], [4.73, 0.72, 0.16], [4.56, 7.9, 9.89], [7.05, 9.96, 9.07], [7.28, 5.62, 0.58], [7.73, 4.45, 6.04], [9.42, 0.87, 3.75]]}}, "density": {"method": "The volume that VASP's r²SCAN+rVV10 gave after the learned potential's quench.", "known_error": "It was 4% from the measured density (root mean square) in 45 oxide glasses and dense films.", "g_per_cm3": 6.36}, "thermal_conductivity": {"method": "Calculated by the harmonic theory of Allen and Feldman, in r²SCAN+rVV10 without spin, by our plane-wave PAW DFT code. That relaxed the cell's atoms again at its volume, to 0.003 eV/Å, and found its force constants by perturbation theory, at 500 eV and Γ. They were interpolated to 4×4×4 wavevectors, with the long-ranged forces of the Born charges. A mode's diffusivity sums its couplings to the others by the heat flux, and we gave that sum's delta function a Gaussian's standard deviation of 1.1 meV, which is four spacings of the lower half of the modes. The modes have Bose–Einstein statistics, and the structure is frozen at every temperature. Anharmonicity, the long free paths of sound waves, any electrons' heat and a film's interfaces are left out.", "known_error": "It usually reads low, and it failed its check on films. For about 55 bulk oxide glasses at room temperature, it gave a median 0.8 of the measured value, and 0.65 to 1.1 for eight in ten. About a quarter of those were measured as diffusivities, which we multiplied by our own heat capacities. For 19 oxide and nitride films the median was 0.8 too, but that range was 0.5 to 1.6, and it predicted the changes between one laboratory's films no better than assuming none. In–Zn and In–Ga–Zn oxides read 0.45 to 0.75, and no oxide of Hf or Zr could be checked. Other temperatures are nearly unchecked, and the cold values can be much lower still, as Si₃N₄'s was at 100 K.", "at_300_k_w_per_m_k": 0.87, "along_x_y_and_z_at_300_k_w_per_m_k": [0.937, 0.886, 0.788], "by_temperature_w_per_m_k": {"100 K": 0.475, "150 K": 0.635, "200 K": 0.743, "250 K": 0.818, "300 K": 0.87, "400 K": 0.934, "500 K": 0.969, "600 K": 0.989}}, "dielectric_response": {"method": "Perturbation theory in r²SCAN+rVV10 by our DFT code, on a shifted 2×2×2 mesh, with the ions' part from the harmonic modes at Γ. One soft mode can dominate that part in a cell.", "known_error": "These weren't themselves checked against measurements. In 356 oxide cells both constants were a median 2% above those of a method in VASP, whose static constant erred by about 25% against measured oxides. That one was 1.6 to 1.8 times too high for five of nine films with much La or Zr, and only 0.4 to 0.6 of the four highest measured constants, those of Nb₂O₅, SrTa₂O₆, LaLuO₃ and a bismuth borate.", "electronic_dielectric_constant": 4.17, "static_dielectric_constant": 14.7, "mean_born_charges_e": {"Ga": 3.02, "In": 3.33, "O": -2.08, "Sn": 4.07}}, "run_times": ["r²SCAN+rVV10 relaxation, perturbation theory with a field and Allen–Feldman sums in our DFT code (101 atoms): 664 s on 16 vCPUs (AMD EPYC)."]}